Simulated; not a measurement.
{"formula": "SrCuF4", "space_group": "I4_1/a", "property": "magnetic ground state among collinear orders", "method": {"name": "r²SCAN+U (U = 3 eV on Cu)", "program": "dft", "known_error": "It can choose the wrong order, or give one to a crystal that really has none, and on three antiferromagnets of divalent Cu in our tests, r²SCAN with a U made the strongest coupling 1.3 to 1.9 times the measured one. Its competing phases and elements may have used any of our builds. Put on one zero, their energies agreed within 0.13 meV per atom in nine of ten, but about one magnetic run in fifty ended in another state."}, "notes": ["The moments are spins alone, and a site's is that within a sphere whose radius is about 0.4 of its atom's shortest bond.", "In our tests on five chlorides and bromides, the gap in r²SCAN with a U was up to 1.5 eV too narrow. We have tested no fluoride, whose gap may be several eV too narrow."], "caution": "Some of these results are doubtful; see the notes after them.", "structure": {"origin_choice": 2, "cell": {"a": 5.634, "c": 10.885}, "sites": [["Sr", "4a", 0, 0.25, 0.125], ["Cu", "4b", 0, 0.25, 0.625], ["F", "16f", 0.1374, 0.0357, 0.3175]], "relaxed_in": "r²SCAN+U (U = 3 eV on Cu)", "starting_structure": "a calculated one from the Alexandria database"}, "values": {"magnetic_order": "antiferromagnetic", "kind_of_order_is_decided_in_this_method": false, "net_moment_μB_per_formula_unit": 0.0, "site_moments_μB": {"Cu": [0.8, -0.8], "F": [0.04, -0.04]}, "list_of_orders": [{"order": "the ground state's order (spins opposed in all of the Cu–Cu pairs at 3.92 Å and none at 5.63 Å)", "energy_meV_per_magnetic_atom": -0.4}, {"order": "spins opposed in 1/4 of the Cu–Cu pairs at 3.92 Å and half at 5.63 Å", "energy_meV_per_magnetic_atom": -0.3}, {"order": "spins opposed in half of the Cu–Cu pairs at 3.92 Å and none at 5.63 Å", "energy_meV_per_magnetic_atom": -0.2}, {"order": "spins opposed in half of the Cu–Cu pairs at 3.92 Å and all at 5.63 Å", "energy_meV_per_magnetic_atom": -0.2}, {"order": "parallel spins", "energy_meV_per_magnetic_atom": 0}]}, "ground_state": {"method": "r²SCAN+U", "program": "dft", "energy_above_hull_meV_per_atom": 69}, "notes_on_the_results": {"notes": ["By their coarse meshes of k-points, the list's energies can be several meV off.", "The lowest orders that were compared lie within 1 meV per magnetic atom of each other, so in this method the crystal would order only below about 10 K, if at all, unless other pairs of spins couple more strongly.", "The crystal lies 69 meV per atom above another structure of this formula, a measured one (COD 1534089) in space group I4/mcm.", "The magnetic order is undecided, since the lowest states are too close to rank with confidence. One of them has a net moment of 1.0 μB per formula unit, and the values are for another. Spins are opposed in all of the Cu–Cu pairs at 3.92 Å and in none at 5.63 Å. The spins form alternating (001) layers, 2.7 Å apart.", "This is the lowest state found from seven collinear starts. The list's distances and energies, per Cu, are from rougher runs with fewer k-points, on the structure relaxed from parallel spins. With the full k-points, and relaxed only where that promised a gain, this state lies 0.4 meV per Cu below parallel spins. Relaxing this order promised next to no gain, so its structure is the one to which the parallel start relaxed. The gap depends on the order: in r²SCAN+U and on the same k-points, another state, with a net moment of 1.0 μB per formula unit, has a gap that is 0.08 eV narrower. The list leaves out further states, from −0.1 up.", "The electrons with a U may settle in several states, and this is the lowest that a search found in this cell."]}}